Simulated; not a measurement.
{"formula": "Pd6CuAg", "space_group": "P4/mmm", "property": "magnetic moments under pressure", "method": {"name": "r²SCAN, from cells of slightly less and more volume with the shape and atoms relaxed, at 0 K", "program": "dft", "known_error": "In our tests of r²SCAN on three strongly magnetic metals, the net moment's fall with pressure was within 12% of the measured one in two of them, but three times too small in YFe₂, and in 29 crystals whose d ln m/d ln V was 1 or more, another meta-GGA found no magnetic order in half, and typically differed by a factor of two in the rest."}, "caution": "The crystal's structure or ground state is in some doubt; see the notes after the results.", "structure": {"cell": {"a": 3.894, "c": 7.8}, "sites": [["Pd", "1a", 0, 0, 0], ["Pd", "1b", 0, 0, 0.5], ["Pd", "4i", 0, 0.5, 0.2404], ["Cu", "1c", 0.5, 0.5, 0], ["Ag", "1d", 0.5, 0.5, 0.5]], "relaxed_in": "r²SCAN", "starting_structure": "a calculated one from the Alexandria database"}, "values": {"log_moment_slope_with_log_volume": null, "hydrostatic_bulk_modulus_GPa": 167}, "ground_state": {"method": "r²SCAN", "program": "dft", "energy_above_hull_meV_per_atom": 7, "magnetic_order": "ferromagnetic", "kind_of_order_is_decided_in_this_method": false}, "notes_on_the_results": {"notes": ["With 2% less and more volume (steps of 0.02 in ln V), and the shape and atoms relaxed, in the same magnetic order, the pressure changes by +3.54 and −3.16 GPa, which is a bulk modulus of 167 GPa. Each 1% of volume changes a by 0.34% and c by 0.33%.", "The moments are lost when squeezed, so no slope is given. From the squeezed cell to the stretched one, the integral of the spin density's size is 0.009, 0.078 and 0.113 μB per atom.", "The remaining notes are on the crystal's structure and ground state.", "The magnetic order is undecided, since the lowest states are too close to rank with confidence. DFT often gives a metal weak moments that the real one lacks, so this one's may not be real."]}, "run_times": {"this_property": ["r²SCAN relaxation in a fixed cell, 9 runs (8 atoms, 810 k-points, spin-polarised): from 15 s (1 step) to 62 s (3 steps) on 16 vCPUs (AMD EPYC), summing to 5.5 min."]}}